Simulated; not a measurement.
{"formula": "Tl2Cu2PuS4", "space_group": "C2/m", "property": "magnetic ordering temperature, exchange couplings and magnons", "method": {"name": "r²SCAN fit to collinear orders' energies, with a classical Monte Carlo", "program": "The DFT code and UppASD 6.0.2", "known_error": "Our tests had too few crystals with such spins to give its error."}, "notes": ["The couplings are from the energies of collinear orders, with the relaxed crystal held. 14 runs were made, in cells of up to 36 atoms. The k-meshes have 24 to 64 points.", "The Curie–Weiss temperature is much rougher than an ordering temperature, and can have the wrong sign where couplings compete.", "With the same couplings, quantum spins S would have mean-field and Curie–Weiss temperatures (S + 1)/S times as large as these classical ones.", "The remaining notes are on the crystal's structure and ground state.", "A partly filled 5f shell has several states in r²SCAN, and a calculation can end in one that is up to 0.1 eV per atom above the lowest, with another gap and another ranking of the magnetic orders.", "r²SCAN puts the filled 5f levels of plutonium too high and the empty ones too low, so the real gap may be much wider than r²SCAN's.", "With spin–orbit coupling a gap in r²SCAN is usually too narrow, so it needn't be nearer the real one than the gap without.", "r²SCAN can choose the wrong magnetic order, or give one to a crystal that really has none."], "caution": "Some of these results are doubtful; see the notes after them.", "structure": {"cell": {"a": 14.315, "b": 3.941, "c": 7.648, "beta": 109.36}, "sites": [["Tl", "4i", 0.139, 0, 0.5701], ["Cu", "4i", 0.318, 0, 0.0149], ["Pu", "2a", 0, 0, 0], ["S", "4i", 0.1987, 0, 0.1672], ["S", "4i", 0.476, 0, 0.227]], "relaxed_in": "r²SCAN", "starting_structure": "a calculated one from the Alexandria database"}, "values": {"neel_temperature_K": null}, "ground_state": {"method": "r²SCAN", "program": "dft", "energy_above_hull_meV_per_atom": 0, "magnetic_order": "antiferromagnetic"}, "notes_on_the_results": {"notes": ["The fit is too poor for any of the figures below to be given as a value. Such a misfit comes from couplings of more than two spins, from orbitals that are filled differently in different orders, or from longer couplings than could be fitted.", "They are fitted to E = −Σ J e·e over pairs of unit vectors, so a positive J favours parallel spins. There are 4 couplings, out to 7.9 Å, which take in those of longer bonds. Of the couplings, 3 are too small to tell from none, and taken as none. The fit misses the energies by 9.2 meV per spin, where those energies span 42 meV per spin. The spins are Pu 4.0 μB, by the orders' net moments. Spin–orbit coupling is left out, and the functional describes the f moments of Pu badly, so what follows may be far from the truth.", "The chief couplings in meV, each with the first atom's number of such neighbours and how their spins lie: Pu–Pu −9.2 (2 at 3.94 Å, opposed).", "All of one atom's couplings add up to: Pu +18.4 meV. In such a sum each counts as positive where it favours this order. In the model, parallel spins lie 18 meV per spin above this order, with the structure held.", "In the model this order is stable against every small turn, so no spiral, canting or other order lies lower.", "In a classical Monte Carlo (UppASD) it orders at 2.3 K, against 71 K in mean field. Its couplings of over a twentieth of the strongest join the spins only into chains. The Monte Carlo's figure then rests on what little holds the order together, and on the shape of the sample that was simulated, so it isn't given as a value. Whether and where the real crystal orders would also depend on quantum fluctuations and on the anisotropy, which is left out. The Curie–Weiss temperature is −71 K for these classical spins.", "Magnons, by UppASD's linear spin-wave theory without anisotropy: their band is 9.2 meV wide, and long waves travel at 5.5 km/s in the fastest direction. The long waves' speed in the slowest direction couldn't be settled.", "The remaining notes are on the crystal's structure and ground state.", "The ground state's moments on plutonium are the spins alone, without the orbital moments that spin–orbit coupling brings. The real moments on plutonium, and their order, may be quite different, or they may vanish."]}, "run_times": {"this_property": ["r²SCAN single point, 14 runs (spin-polarised): from 39 s to 4.7 min (both of those: 18 atoms, 54 k-points) on 16 vCPUs, summing to 33 min.", "UppASD, classical Heisenberg Monte Carlo temperature scan with the model's ground state and spin waves (2 spins and 2 couplings per cell, supercells of some thousands of spins): 26 s on 16 vCPUs (Intel Xeon).", "Together these used 8.9 vCPU-hours."]}}